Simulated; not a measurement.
{"formula": "Fe2CrSe4", "space_group": "Cm", "property": "Bader charges", "method": {"name": "r²SCAN, with Bader's analysis of the density", "program": "our DFT code", "known_error": "In our tests on over 100 crystals, our DFT code's and VASP's mean charges of an element differed by 0.01 e in the median, and by about 0.3 e at most, in perchlorates, where our DFT code's match a calculation with all the electrons."}, "notes": ["Sites are numbered by element in the order of the structure's list, and are given only where an element's atoms differ by 0.05 e or more.", "A Bader charge is not an oxidation state: in a salt it's usually smaller, and in an alloy it also counts how the atoms share the space.", "Our own script averages the atoms' charges, and gives any maximum of the density on a bond between two like atoms of a non-metal or metalloid to those atoms.", "The remaining notes are on the crystal's structure and ground state.", "r²SCAN's large moments can open a gap in a chalcogenide or pnictide of Fe, Co or Ni that is really a metal, as FeSe is, though a real gap may also be over twice as wide.", "r²SCAN can choose the wrong magnetic order, or give one to a crystal that really has none."], "caution": "The crystal's structure or ground state is in some doubt; see the notes after the results.", "structure": {"cell": {"a": 13.187, "b": 3.662, "c": 6.468, "beta": 119.66}, "sites": [["Fe", "2a", 0, 0, 0], ["Fe", "2a", 0.2338, 0, 0.2883], ["Cr", "2a", 0.5001, 0, 0.5685], ["Se", "2a", 0.1309, 0, 0.831], ["Se", "2a", 0.3668, 0, 0.7393], ["Se", "2a", 0.6061, 0, 0.3257], ["Se", "2a", 0.8739, 0, 0.2659]], "relaxed_in": "r²SCAN", "starting_structure": "a calculated one from the Materials Project"}, "values": {"mean_charges_e": {"Fe": 1.02, "Cr": 1.23, "Se": -0.82}, "charges_of_unlike_sites_e": {"Se1": -0.81, "Se2": -0.78, "Se3": -0.86, "Se4": -0.83}, "mean_basin_volumes_Å3": {"Fe": 11.2, "Cr": 10.5, "Se": 25.7}}, "ground_state": {"method": "r²SCAN", "program": "our DFT code", "energy_above_hull_meV_per_atom": 71, "magnetic_order": "antiferromagnetic"}, "notes_on_the_results": {"notes": ["The remaining notes are on the crystal's structure and ground state.", "Only estimates put some other structures of this formula higher, so one may still be lower. They rest partly on a stored DFT result in our DFT code's r²SCAN, and partly on a structure that a learned potential relaxed, and DFT didn't."]}, "run_times": {"this_property": ["Our DFT code, r²SCAN single point with Bader charges (14 atoms, 384 k-points, spin-polarised): 6.4 min on 16 vCPUs (Intel Xeon)."]}}